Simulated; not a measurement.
{"formula": "WNiP", "space_group": "P-62m", "property": "phonon-limited electrical resistivity", "method": {"name": "Harmonic phonons and their coupling to the electrons by linear response in PBEsol, with spin–orbit coupling, and then the Boltzmann equation, whose result our own script scales to the converged plasma energy", "program": "dft", "known_error": "In our tests on 16 heavy metals it gave 0.6 to 1.3 times the measured resistivities, and typically 0.85 times."}, "notes": ["The mesh of phonons stands for a supercell 11 Å wide. The electrons' smearing of 0.4 eV, with which the phonons were calculated, can hide a weak charge-density wave. For the sums over the Fermi surface, the phonons and their coupling were interpolated onto a much denser mesh.", "The resistivity that is given without an axis is the inverse of the conductivity's mean over directions, the mean free path is a mean too, and the plasma energy a root mean square.", "In our tests on 19 superconductors, which were without spin–orbit coupling, λ in PBEsol missed the value inferred from experiment by a factor of 1.4 on average.", "It's in PBEsol since we don't run r²SCAN's linear response with spin–orbit coupling."], "caution": "Some of these results are doubtful; see the notes after them.", "values": {"resistivity_300K_microohm_cm": 110, "resistivity_by_axis_300K_microohm_cm": {"a": 110, "c": 110}, "resistivity_rise_300K_percent_per_K": 0.38, "resistivity_77K_microohm_cm": 15, "resistivity_of_8nm_wire_along_best_of_three_axes_300K_microohm_cm": 130, "current_weighted_mean_free_path_300K_nm": 2.5, "drude_lifetime_300K_fs": 6.5, "electronic_thermal_conductivity_by_wiedemann_franz_300K_W_per_m_K": 6.7, "plasma_energy_eV": 2.6, "plasma_energy_by_axis_eV": {"a": 2.6, "c": 2.6}, "root_mean_square_fermi_speed_1e6_m_per_s": 0.18, "states_of_both_spins_at_fermi_level_per_eV_per_atom": 0.98, "electron_phonon_coupling_lambda": 0.76, "transport_electron_phonon_coupling": 0.78, "phonon_energy_below_which_half_of_the_transport_coupling_lies_meV": 17, "phonon_energy_below_which_half_of_the_resistivity_at_77K_lies_meV": 15}, "structure": {"cell": {"a": 5.79, "c": 3.769}, "sites": [["W", "3f", 0.4144, 0, 0], ["Ni", "3g", 0.7473, 0, 0.5], ["P", "1a", 0, 0, 0], ["P", "2d", "1/3", "2/3", 0.5]], "relaxed_in": "r²SCAN", "starting_structure": "a calculated one from the Materials Project"}, "ground_state": {"method": "r²SCAN", "program": "dft", "energy_above_hull_meV_per_atom": 52, "magnetic_order": "none"}, "notes_on_the_results": {"notes": ["The values aren't for the structure given, but for the one to which it relaxes again in PBEsol without spin–orbit coupling, where its volume is 0.8% smaller.", "The density of states is averaged over much less than 0.1 eV, and a mean over that range differs from it.", "In μΩ cm, the resistivity is 1207 times the transport coupling, λ_tr, over the square of the plasma energy in eV, times 0.93 for how fully 300 K excites the phonons, and times 0.87 for the rest: the current favours the states that scatter least, and the bands change within kT of the Fermi level. The rise with temperature and the value at 77 K are by Ziman's formula, which at 77 K lay 10 to 80% above the full Boltzmann equation in our tests.", "The mean free path is so short that a real crystal's resistivity would begin to saturate, below the value given. The wire is a square one along a, the best of three directions at right angles, whose walls scatter every electron diffusely. Wires in other directions may differ: in our two tests on cubic metals, they gave up to 7% more in NiAl, and about twice as much in ReO₃.", "The mean free path isn't scaled to the converged plasma energy, and its convergence with the mesh for the Fermi surface wasn't checked. With an eighth of the points on the mesh for the Fermi surface, the resistivity comes out within 1%, and the wire's differs by under 1%. The density of states on the mesh for the Fermi surface is 4% above the converged one, so λ is probably about as much too high. The figure that is given for the states at the Fermi level is the converged one, and not the mesh's. The phonons' own mesh wasn't refined. At q = (0, 0, 0.5) and q = (0.5, 0, 0.5) in the reciprocal axes of the cell that is given, where a distortion would double the primitive cell, the phonons are merely interpolated, so an instability there could be missed.", "The Fermi level lies on a narrow peak, where the density of states is 60% above its mean over about 0.2 eV either way. The smeared phonons don't feel that peak, and scattering would wash it out, so λ may be too high. Spin fluctuations are left out, and if they are strong here they would add to the resistivity.", "The remaining notes are on the crystal's structure and ground state.", "Learned potentials relaxed some other structures of this formula and put them higher, and DFT didn't calculate them, so one may still be lower."]}, "run_times": {"this_property": ["PBEsol single point, 2 runs (9 atoms): 5 s (96 k-points) and 13 s (1,053 k-points) on 4 vCPUs (AMD EPYC).", "PBEsol relaxation (9 atoms, 490 k-points, 5 steps): 14 s on 4 vCPUs (AMD EPYC).", "PBEsol+SOC DFPT electron–phonon coupling with its ground state, Boltzmann resistivity and Eliashberg equations (9 atoms, 324 k-points, 12-point q-mesh, 6,144-point fine k- and q-mesh): 25 min on 60 vCPUs (AMD EPYC).", "Together these used 25 vCPU-hours."]}}